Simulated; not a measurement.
{"formula": "BaAs2O6", "space_group": "C2/c", "property": "point defect", "of": {"defect": "F on O's site", "site": ["O", "8f", 0.1834, 0.3844, 0.0374]}, "method": {"name": "HSE06 supercell at one k-point, with the atoms held where r²SCAN left them after a search in PBEsol, and corrected for its size", "program": "VASP 6.6.1, with our DFT code for the band gap and the permittivities, and pydefect 0.10.1 for the correction", "known_error": "Twenty donors' levels were 0.13 eV from measured ones on average, but the eight deeper than 0.1 eV were 0.3 off and the worst 1.2."}, "notes": ["Only the nearest neighbours are listed, so longer bonds may be left out.", "The remaining notes are on the crystal's structure and ground state.", "A real form can lie above another if it is made at high pressure or temperature. DFT can also misrank two forms, as r²SCAN puts rutile above anatase, and hcp Co above bcc.", "The gap in r²SCAN is typically 20 to 30% too narrow, by our tests."], "caution": "Some of these results are doubtful; see the notes after them.", "values": {"host_band_gap_eV": 5.0, "stable_charges": [1, -1], "transition_levels": [{"charges": "+1/-1", "above_valence_band_eV": 3.19, "below_conduction_band_eV": 1.81}]}, "structure": {"cell": {"a": 7.358, "b": 17.848, "c": 4.991, "beta": 128.47}, "sites": [["Ba", "4e", 0, 0.1442, 0.25], ["As", "4e", 0, 0.5344, 0.25], ["As", "4e", 0, 0.6878, 0.25], ["O", "8f", 0.1443, 0.2678, 0.6459], ["O", "8f", 0.1776, 0.4695, 0.6059], ["O", "8f", 0.1834, 0.3844, 0.0374]], "relaxed_in": "r²SCAN", "starting_structure": "a calculated one from the Materials Project"}, "ground_state": {"method": "r²SCAN", "program": "our DFT code", "energy_above_hull_meV_per_atom": 10, "magnetic_order": "none"}, "notes_on_the_results": {"notes": ["Charges from +1 to −1 were calculated, in a supercell of 72 atoms whose images lie 9.8 Å apart. There, at one mean-value k-point, away from Γ, VASP relaxed 13 defect structures with PBEsol, and then, with r²SCAN, the best at each charge that the defect held. A relaxation stops, often at its first step in the second functional, once it is predicted to gain under 4 meV more in the first or 8 meV in the second, and that gain is counted. One that runs out of steps may have up to 50 meV left. The size correction (after Kumagai and Oba) uses a static permittivity of 9.1 to 10.0 by axis. Of three sites it is on the one that is lowest at a charge of +1, by 0.21 and 0.29 eV in PBEsol. Its other charges were started only there, and on another site its levels may differ.", "VASP then ran HSE06 on three of the defect's structures and on the perfect cell, with the atoms held. Those are the states that were stable in r²SCAN or might become so, and the hybrid hasn't tested any other charge. The valence-band top is the perfect cell's highest level, moved by r²SCAN's step from its k-point to the true top, and the gap of 5.0 eV is HSE06's by our DFT code.", "As the Fermi level rises through the gap, the defect's charge goes from +1 to −1. (+1/−1) lies 3.19 eV above the valence-band top and 1.81 eV below the conduction-band bottom. It takes more than one electron at once (negative U), and there the charge 0 lies 0.46 eV higher.", "Counting from the valence-band top, the study from r²SCAN's energies, in the same gap, has (+1/−1) at 3.10 eV.", "At a charge of +1, it has 1 As at 1.86 Å, where O had 2 As at 1.77 to 1.89 Å (of which 1 As is now 2.58 Å away). At a charge of −1, it has 2 As at 2.00 to 2.46 Å, 1 O at 2.43 Å and 1 Ba at 2.73 Å, where O had 2 As at 1.77 to 1.89 Å, 1 O at 2.61 Å and 1 Ba at 2.83 Å, and lies 0.8 Å off the site.", "HSE06 often makes so wide a gap too narrow, by a few tenths of an eV or, in the widest, by over 2 eV, so levels may lie further from one edge or both than is given, and one just inside the true gap may be missed.", "The remaining notes are on the crystal's structure and ground state.", "The crystal lies 10 meV per atom above another structure of this formula, one built by analogy with a form of SrAs₂O₆, in space group P6_3/mcm."]}, "run_times": {"this_property": ["Our DFT code, r²SCAN single point (18 atoms, 36 k-points): 9 s on 4 vCPUs (AMD EPYC).", "Our DFT code, HSE06 single point (18 atoms, 24 k-points): 38 s on 16 vCPUs (AMD EPYC).", "Our DFT code, r²SCAN single point with band energies (18 atoms, 72 k-points, bands at 4 k-points): 16 s on 4 vCPUs (AMD EPYC).", "Our DFT code, r²SCAN DFPT Γ-point phonons, permittivity and Born charges with their ground state (18 atoms, 36 k-points, further k-points of its own for the field's response): 40 s on 16 vCPUs (AMD EPYC).", "pydefect, finite-size charge corrections, 14 runs: 2 s each on 4 vCPUs, summing to 28 s.", "Its runs, timed or not, include those on the perfect crystal, and the semilocal search for the defect's structures."]}}